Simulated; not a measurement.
{"material": "amorphous Si₀.₇Ba₀.₃O₁.₀₃N₀.₄₄ on monolayer MoSe₂", "family": "amorphous insulators on monolayer channels", "design": {"channel": "MoSe2", "host": "Si", "guest": "Ba", "share": 0.3, "nitrogen": 0.3}, "what": "one cell of amorphous Si₀.₇Ba₀.₃O₁.₀₃N₀.₄₄", "formula": "Ba14N20O48Si32", "method": "Quenched from the melt with the learned potential PET-MAD, which also gave the vibrations, and relaxed with its cell in r²SCAN (our DFT code). The gap with vibrations is from one snapshot, so its difference from the gap at rest is noisy. A gap is at Γ. It passes over one filled level for every 20 anions, and up to as many empty ones that are spread over fewer than ten atoms. The optical permittivity is from r²SCAN in VASP.", "check_against_measurements": {"summary": "This method failed its check, against 20 barriers for holes by photoemission on MoS₂ and WS₂ of one or more layers. A change of insulator was 1.31 eV off (root mean square), where 0.5 was allowed and predicting no change gives 1.28. The values were 1.0 eV off, and the worst, one each of TiO₂ and ZnO, 2.5 eV. Three changes of channel on silica were 0.95 eV off, against 0.57. Six conduction edges by internal photoemission were from 0.4 eV too low to 1.4 eV too high. These figures are from before hydrogen was tethered to the anions in the melt. The channel's gap, which the barrier for electrons subtracts, is unchecked, as are the density, the permittivity and the bonds.", "properties": {}}, "caveats": ["By our own rule, a cell is partly crystallised if its cations' strongest Bragg peak is over half a perfect crystal's. Glassy ones have 0.15 to 0.4 of it, and some lie between.", "The hybrid's gaps of these glasses can miss those of real films by about 2 eV either way. Silica's is 9.9 eV against a measured 8.9 (Afanas'ev and Stesmans, 2000)."], "quench_ps": 13.8, "partly_crystallised": false, "density_g_cm3": 3.482, "optical_permittivity_zz": 2.904, "gap_ev": {"r2scan": 2.768, "hse06": 3.45, "dielectric_dependent_pbe0": 4.892, "dielectric_dependent_pbe0_with_vibrations": 4.58}, "cations": {"Ba": {"anions_around": 5.786, "median_bond_angstrom": 2.791}, "Si": {"anions_around": 3.969, "median_bond_angstrom": 1.663}}, "largest_force_left_ev_angstrom": 0.024, "structure_from_learned_potential": {"lattice_angstrom": [[12.249, 0.0, 0.0], [0.0, 12.249, 0.0], [0.0, 0.0, 12.249]], "sites_fractional": [["Si", 0.6588, 0.6503, 0.2913], ["Ba", 0.7068, 0.763, 0.0401], ["Ba", 0.9636, 0.2892, 0.7508], ["Ba", 0.3256, 0.8066, 0.6119], ["Si", 0.3557, 0.1064, 0.5039], ["O", 0.2508, 0.0209, 0.4923], ["O", 0.7068, 0.4151, 0.3093], ["N", 0.18, 0.1848, 0.6139], ["Si", 0.8051, 0.1675, 0.3373], ["Si", 0.4191, 0.1654, 0.8832], ["O", 0.4173, 0.1559, 0.0185], ["N", 0.1532, 0.9786, 0.9395], ["Si", 0.7096, 0.0517, 0.1561], ["O", 0.4304, 0.841, 0.8084], ["O", 0.4208, 0.1979, 0.2311], ["O", 0.1542, 0.2074, 0.0173], ["O", 0.6309, 0.9111, 0.4495], ["O", 0.7543, 0.9805, 0.0549], ["O", 0.0493, 0.9709, 0.5537], ["Ba", 0.1101, 0.5701, 0.6816], ["O", 0.6462, 0.3144, 0.9754], ["Si", 0.6716, 0.2262, 0.5925], ["Ba", 0.2818, 0.3879, 0.067], ["Ba", 0.7153, 0.7856, 0.6742], ["O", 0.9533, 0.7883, 0.5602], ["O", 0.3724, 0.5453, 0.4734], ["Si", 0.9668, 0.9018, 0.6388], ["N", 0.2705, 0.6258, 0.0422], ["O", 0.9606, 0.3826, 0.5467], ["Ba", 0.4238, 0.6232, 0.8769], ["O", 0.6644, 0.3291, 0.5022], ["Si", 0.592, 0.8866, 0.325], ["Si", 0.2147, 0.2859, 0.5171], ["O", 0.376, 0.7953, 0.1522], ["O", 0.9032, 0.7254, 0.1903], ["N", 0.3129, 0.5916, 0.691], ["N", 0.984, 0.6422, 0.3955], ["Si", 0.3841, 0.2867, 0.3265], ["N", 0.5362, 0.9296, 0.6427], ["Si", 0.5135, 0.358, 0.7342], ["O", 0.6396, 0.7814, 0.2607], ["Si", 0.0442, 0.7396, 0.4681], ["N", 0.792, 0.1968, 0.6448], ["Si", 0.3383, 0.4909, 0.6023], ["Si", 0.896, 0.6413, 0.2916], ["N", 0.3274, 0.2285, 0.4429], ["O", 0.4263, 0.9987, 0.1602], ["O", 0.4689, 0.4474, 0.0128], ["N", 0.2277, 0.4129, 0.5668], ["Si", 0.982, 0.2765, 0.4731], ["Si", 0.5625, 0.9993, 0.5314], ["O", 0.6388, 0.9026, 0.8356], ["O", 0.6026, 0.1274, 0.119], ["O", 0.503, 0.3454, 0.3558], ["O", 0.7931, 0.3938, 0.1035], ["O", 0.0804, 0.8444, 0.3896], ["Si", 0.7617, 0.4775, 0.2005], ["Si", 0.523, 0.9332, 0.7787], ["O", 0.2559, 0.9277, 0.2786], ["O", 0.1514, 0.6955, 0.53], ["N", 0.8215, 0.1026, 0.2198], ["O", 0.4863, 0.0551, 0.8407], ["O", 0.7858, 0.4586, 0.8923], ["N", 0.2024, 0.9972, 0.7053], ["O", 0.852, 0.2559, 0.9422], ["Si", 0.2674, 0.1238, 0.7109], ["O", 0.667, 0.6491, 0.8717], ["O", 0.6224, 0.1159, 0.5396], ["Ba", 0.8001, 0.5059, 0.506], ["Si", 0.2915, 0.6822, 0.1628], ["Si", 0.8547, 0.0972, 0.5711], ["N", 0.0501, 0.1164, 0.8271], ["O", 0.4403, 0.4079, 0.6377], ["N", 0.2853, 0.1553, 0.8437], ["O", 0.3027, 0.3735, 0.2751], ["O", 0.0553, 0.9165, 0.1933], ["O", 0.9728, 0.1635, 0.5451], ["Ba", 0.0651, 0.7534, 0.0437], ["Si", 0.1521, 0.045, 0.5808], ["Si", 0.161, 0.124, 0.9163], ["Si", 0.1422, 0.8517, 0.2698], ["O", 0.8828, 0.5137, 0.2503], ["N", 0.0162, 0.8748, 0.7642], ["O", 0.1089, 0.2842, 0.4293], ["Si", 0.6994, 0.5337, 0.8155], ["N", 0.5671, 0.6092, 0.3839], ["N", 0.5794, 0.4546, 0.8131], ["O", 0.6436, 0.9795, 0.2502], ["O", 0.8961, 0.2629, 0.3691], ["O", 0.7541, 0.5591, 0.6985], ["N", 0.4612, 0.2924, 0.8499], ["Si", 0.7742, 0.354, 0.9779], ["Ba", 0.9835, 0.099, 0.0815], ["Ba", 0.8762, 0.9018, 0.3286], ["Si", 0.632, 0.3261, 0.3719], ["N", 0.1768, 0.7269, 0.2254], ["O", 0.3614, 0.61, 0.2674], ["O", 0.7769, 0.6665, 0.3594], ["O", 0.6781, 0.2098, 0.3334], ["N", 0.8498, 0.9755, 0.6353], ["N", 0.6839, 0.586, 0.1731], ["O", 0.8165, 0.0807, 0.4398], ["Ba", 0.3416, 0.9174, 0.9716], ["Ba", 0.7645, 0.0726, 0.8426], ["O", 0.5913, 0.2642, 0.688], ["O", 0.3805, 0.1227, 0.6372], ["Ba", 0.1623, 0.5157, 0.3656], ["Si", 0.4402, 0.5819, 0.3685], ["Si", 0.3759, 0.8997, 0.2353], ["Si", 0.0939, 0.9795, 0.8091], ["Si", 0.4722, 0.1234, 0.1364], ["Si", 0.5405, 0.38, 0.9302], ["O", 0.4568, 0.0376, 0.4564], ["O", 0.4609, 0.8709, 0.3311]]}, "structure_after_r2scan": {"lattice_angstrom": [[12.675, -0.193, -0.037], [-0.193, 12.025, 0.203], [-0.037, 0.203, 12.113]], "sites_fractional": [["Si", 0.6613, 0.6563, 0.2885], ["Ba", 0.7081, 0.7764, 0.0332], ["Ba", 0.9481, 0.276, 0.7539], ["Ba", 0.3258, 0.7924, 0.6079], ["Si", 0.3527, 0.0958, 0.5048], ["O", 0.2518, 0.0048, 0.4957], ["O", 0.7059, 0.429, 0.3148], ["N", 0.1833, 0.1729, 0.6077], ["Si", 0.8077, 0.1757, 0.3372], ["Si", 0.413, 0.1667, 0.8809], ["O", 0.4188, 0.1637, 0.0173], ["N", 0.1411, 0.977, 0.9453], ["Si", 0.7062, 0.0628, 0.1613], ["O", 0.4163, 0.8383, 0.8113], ["O", 0.4258, 0.2058, 0.2281], ["O", 0.152, 0.2104, 0.0151], ["O", 0.6225, 0.9101, 0.4559], ["O", 0.7427, 0.9942, 0.0565], ["O", 0.0491, 0.9686, 0.5505], ["Ba", 0.1291, 0.533, 0.6889], ["O", 0.6448, 0.3091, 0.9623], ["Si", 0.6732, 0.2201, 0.5962], ["Ba", 0.2931, 0.3847, 0.0749], ["Ba", 0.7076, 0.7931, 0.6785], ["O", 0.9665, 0.7749, 0.5615], ["O", 0.3756, 0.5583, 0.4738], ["Si", 0.9681, 0.8915, 0.636], ["N", 0.2771, 0.6125, 0.042], ["O", 0.9757, 0.3831, 0.551], ["Ba", 0.4291, 0.6225, 0.8843], ["O", 0.6799, 0.3284, 0.5063], ["Si", 0.5942, 0.8892, 0.3271], ["Si", 0.2187, 0.2772, 0.5103], ["O", 0.3743, 0.7982, 0.1438], ["O", 0.8993, 0.7444, 0.1897], ["N", 0.3224, 0.5783, 0.6929], ["N", 0.9831, 0.64, 0.3869], ["Si", 0.395, 0.2871, 0.3314], ["N", 0.533, 0.9273, 0.6487], ["Si", 0.5194, 0.3604, 0.7256], ["O", 0.6519, 0.7928, 0.2632], ["Si", 0.0496, 0.7264, 0.4688], ["N", 0.7828, 0.1739, 0.654], ["Si", 0.3482, 0.4862, 0.5966], ["Si", 0.8929, 0.6479, 0.2859], ["N", 0.3259, 0.2187, 0.4379], ["O", 0.4308, 0.0023, 0.158], ["O", 0.4781, 0.4392, 0.0139], ["N", 0.2418, 0.4044, 0.5586], ["Si", 0.9873, 0.2757, 0.4765], ["Si", 0.5557, 0.9978, 0.5326], ["O", 0.6198, 0.9022, 0.8506], ["O", 0.6024, 0.1384, 0.116], ["O", 0.5129, 0.3337, 0.3706], ["O", 0.7743, 0.3947, 0.1055], ["O", 0.1002, 0.834, 0.3954], ["Si", 0.755, 0.4866, 0.1972], ["Si", 0.5117, 0.9288, 0.784], ["O", 0.2684, 0.9228, 0.2814], ["O", 0.1476, 0.6682, 0.531], ["N", 0.8208, 0.1106, 0.2194], ["O", 0.4772, 0.0549, 0.843], ["O", 0.7795, 0.4668, 0.8922], ["N", 0.1994, 0.9855, 0.7112], ["O", 0.8442, 0.2615, 0.9483], ["Si", 0.2645, 0.1157, 0.7117], ["O", 0.6685, 0.6566, 0.8653], ["O", 0.6106, 0.1208, 0.5347], ["Ba", 0.8168, 0.5086, 0.509], ["Si", 0.2898, 0.6829, 0.1564], ["Si", 0.85, 0.0873, 0.5732], ["N", 0.0576, 0.1192, 0.8211], ["O", 0.4521, 0.4064, 0.6224], ["N", 0.2829, 0.1506, 0.8452], ["O", 0.3244, 0.3853, 0.2847], ["O", 0.0661, 0.9256, 0.203], ["O", 0.9636, 0.1634, 0.5539], ["Ba", 0.0535, 0.7724, 0.0442], ["Si", 0.1562, 0.031, 0.5817], ["Si", 0.1583, 0.1247, 0.9171], ["Si", 0.1522, 0.8523, 0.2707], ["O", 0.8769, 0.5231, 0.235], ["N", 0.0101, 0.8724, 0.7672], ["O", 0.1094, 0.2791, 0.4282], ["Si", 0.6968, 0.5406, 0.8109], ["N", 0.5643, 0.6145, 0.3746], ["N", 0.5798, 0.4594, 0.807], ["O", 0.6366, 0.9957, 0.258], ["O", 0.9013, 0.2693, 0.3722], ["O", 0.7501, 0.5659, 0.6924], ["N", 0.4617, 0.293, 0.8406], ["Si", 0.7666, 0.3586, 0.9784], ["Ba", 0.9722, 0.1052, 0.0734], ["Ba", 0.8966, 0.9088, 0.3443], ["Si", 0.6391, 0.3291, 0.3769], ["N", 0.1783, 0.7306, 0.2132], ["O", 0.3568, 0.6203, 0.2679], ["O", 0.7781, 0.6644, 0.3572], ["O", 0.687, 0.2193, 0.3294], ["N", 0.8523, 0.9539, 0.6161], ["N", 0.6827, 0.5969, 0.1677], ["O", 0.8105, 0.0848, 0.4412], ["Ba", 0.3272, 0.9206, 0.9691], ["Ba", 0.6949, 0.1073, 0.8705], ["O", 0.6013, 0.2666, 0.6926], ["O", 0.3755, 0.114, 0.6396], ["Ba", 0.1684, 0.5183, 0.362], ["Si", 0.4401, 0.5906, 0.3635], ["Si", 0.3821, 0.8973, 0.2327], ["Si", 0.0892, 0.9775, 0.8102], ["Si", 0.4758, 0.1303, 0.1358], ["Si", 0.5406, 0.3782, 0.9238], ["O", 0.4502, 0.0288, 0.4585], ["O", 0.4677, 0.8619, 0.3248]]}, "run_times": ["r²SCAN and HSE06 on the channel in our DFT code, 2 runs (3 to 12 atoms): 10 to 58 s each on 16 vCPUs (AMD EPYC).", "melt, quench and vibrations of the glass with PET-MAD, 6 runs (114 atoms): 2,363 to 2,524 s each on 4 vCPUs (AMD EPYC).", "r²SCAN relaxation of the glass in our DFT code, 6 runs (114 atoms): 222 to 1,171 s each on 16 vCPUs (AMD EPYC, Intel Xeon).", "levels of the glass in our DFT code, once with HSE06 and twice with dielectric-dependent PBE0, 6 runs (114 atoms): 201 to 452 s each on 16 vCPUs (AMD EPYC).", "melt and quench of the film with PET-MAD, 16 runs (143 atoms): 2,017 to 3,082 s each on 4 vCPUs (AMD EPYC).", "relaxation of the sheet on the film with PET-MAD and D3, 16 runs (179 atoms): 481 to 896 s each on 4 vCPUs (AMD EPYC).", "r²SCAN+rVV10 relaxation of the stack in our DFT code, 16 runs (179 atoms): 82 to 290 s each on 16 vCPUs (AMD EPYC, Intel Xeon)."]}